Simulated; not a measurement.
{"material": "Fm-3m Cu(110) on P2₁3 CoSi(110)", "family": "joints between two conductors", "design": {"substrate": "CoSi", "film": "Cu", "fit": 1}, "method": "One abrupt interface between two stoichiometric slabs in vacuum, at 0 K, with the film strained to the substrate. Indices are on the axes of each space group's standard setting. Each crystal was relaxed beforehand in r²SCAN+rVV10 in VASP. The learned potential PET-MAD ranked its faces and endings, and with D3 chose the arrangement, and but for magnetic metals and some other magnets set the film's thinning and inner displacements and each slab's far face, which DFT holds as they are. r²SCAN+rVV10 in our DFT code (PAW, 480 eV, dipole correction) relaxed up to 6 Å on each side of the interface, and the same atoms of each slab alone, for up to three pairs of endings. The values are those of the pair with the highest work of separation less the cost of its two cuts, which is the potential's less what the bare slabs gain in DFT.", "check_against_measurements": {"summary": "The works were compared with published values for 30 pairs. The 6 pairs of solid elements, whose values rest on estimated surface energies, were 0.27 J/m² off (root mean square), but the 24 of a metal on a carbide, nitride or boride, mostly measured as liquid drops and then raised by 28% (the median by which the solid metals' calculated surface energies exceed their liquids' measured surface tensions), were 1.3 J/m² too high on average, and their differences hardly beat predicting none (1.15 against 1.26 J/m²). The work functions of 41 faces, nearly all of elements, were 0.31 eV off, and 0.11 eV too low on average. Works between other compounds, and the distance, are unchecked. About a fifth of the library was added after this comparison: most of its magnets, ordered alloys and semimetals, every crystal of over 24 atoms, and those with Pr, Nd or a noble gas.", "properties": {"work of separation": {"bar": "missed, with an error in a change of 1.18 J/m², against a bar of 0.45 and 1.44 for predicting no change", "least_change_taken_as_resolved": "1.45 J/m²"}, "contact potential": {"bar": "missed, with an error in a change of 0.41 eV, against a bar of 0.30 and 0.82 for predicting no change", "least_change_taken_as_resolved": "0.45 eV"}}}, "warnings": ["Nothing tests how far the two crystals would react in time, or whether this interface could be grown. Other faces, endings or oxygen contents can give very different values."], "caution": "Some of these results are doubtful; see the notes after them.", "substrate": {"formula": "CoSi", "space_group": "P2_13", "lattice_lengths_A": [4.376, 4.376, 4.376], "face": "(110)", "cells_in_the_ending": 1, "outer_planes_before_relaxing": "Si, CoSi at 0.6 Å, Co₂ at 1.4 Å, CoSi at 2.1 Å", "on_the_relaxed_bare_face": "each element's outermost atom lies at a depth of 0.0 Å for Si and 0.6 Å for Co", "bare_work_function_eV": 5.1}, "film": {"formula": "Cu", "space_group": "Fm-3m", "lattice_lengths_A": [3.569, 3.569, 3.569], "face": "(110)", "cells_in_the_ending": 1, "outer_planes_before_relaxing": "Cu, Cu at 1.3 Å, Cu at 2.5 Å", "note": "The lattice lengths are the unstrained crystal's, and the bare levels the strained film's.", "bare_work_function_eV": 4.54}, "fit": "3 cells of Cu(110) on 1 of CoSi(110), with [1-1-2] along [001], in 27.1 Å² and 62 atoms; the film is strained by +0.1% and +0.1% in the plane and +0.1% along its normal", "values": {"work_of_separation_J_per_m2": 3.26, "shortest_distance_across_A": 2.29, "contact_potential_eV": -0.56}, "standard_errors": {}, "definitions": {"work_of_separation_J_per_m2": "The energy to part the interface into two relaxed slabs, with the film still strained.", "shortest_distance_across_A": "The shortest distance between an atom of the substrate and one of the film.", "contact_potential_eV": "The film's work function less the substrate's, on the bare faces that join."}, "search": ["the learned potential PET-MAD, with D3's dispersion, relaxed 32 placings, and has a work of separation of 3.70 J/m² for this one", "CoSi ends, before relaxing and in one cell of its face, in Si, CoSi at 0.6 Å, Co₂ at 1.4 Å, CoSi at 2.1 Å"], "other_endings": [], "bonding": "shortest distance across 2.29 Å (Cu–Si, the film's atom first); contacts within 1.17 times their covalent radii and 0.7 Å of both atoms' shortest: Cu–Si 36.9 per nm² at 2.29–2.73 Å, Cu–Co 29.5 per nm² at 2.39–2.93 Å", "structure": {"cell_A": [[4.376, 0.0, 0.0], [0.0, 6.188, 0.0], [0.0, 0.0, 38.4]], "symbols": "Si Co Si Co Co Co Si Si Si Co Si Co Co Co Si Si Si Co Si Co Co Co Si Si Si Co Si Co Co Co Si Si Cu Cu Cu Cu Cu Cu Cu Cu Cu Cu Cu Cu Cu Cu Cu Cu Cu Cu Cu Cu Cu Cu Cu Cu Cu Cu Cu Cu Cu Cu", "substrate_atoms": 32, "positions_from_the_learned_potential_A": [[2.65, 6.06, 7.2], [0.48, 5.53, 7.77], [1.74, 3.65, 7.76], [3.89, 3.16, 8.42], [1.75, 1.53, 8.59], [2.65, 5.31, 9.34], [3.97, 1.01, 9.09], [0.41, 4.65, 9.85], [2.6, 3.07, 10.21], [0.47, 2.43, 10.81], [1.78, 0.59, 10.78], [3.91, 0.0, 11.45], [1.73, 4.64, 11.7], [2.65, 2.2, 12.34], [3.97, 4.06, 12.33], [0.41, 1.55, 12.91], [2.6, 0.0, 13.29], [0.46, 5.53, 13.87], [1.78, 3.68, 13.88], [3.91, 3.08, 14.53], [1.73, 1.56, 14.75], [2.66, 5.29, 15.38], [3.99, 0.97, 15.43], [0.39, 4.62, 15.99], [2.62, 3.07, 16.44], [0.45, 2.46, 16.99], [1.83, 0.62, 16.88], [3.95, 6.16, 17.56], [1.71, 4.66, 17.75], [2.56, 2.14, 18.53], [3.95, 4.06, 18.6], [1.21, 0.31, 19.13], [1.07, 0.04, 31.2], [3.26, 0.04, 30.07], [1.07, 0.04, 28.77], [3.26, 0.04, 27.53], [1.07, 0.04, 26.3], [3.26, 0.04, 25.05], [1.08, 0.05, 23.84], [3.28, 0.05, 22.57], [1.11, 0.06, 21.41], [3.36, 0.08, 20.03], [2.53, 2.1, 31.2], [0.34, 2.1, 30.07], [2.53, 2.11, 28.77], [0.34, 2.1, 27.53], [2.53, 2.1, 26.3], [0.34, 2.11, 25.04], [2.52, 2.1, 23.77], [0.32, 2.13, 22.52], [2.52, 2.12, 21.23], [0.31, 2.26, 19.93], [3.99, 4.17, 31.2], [1.8, 4.17, 30.07], [3.99, 4.17, 28.77], [1.8, 4.17, 27.53], [3.99, 4.17, 26.3], [1.81, 4.16, 25.05], [3.99, 4.17, 23.81], [1.81, 4.16, 22.57], [4.0, 4.19, 21.3], [1.84, 4.21, 20.09]], "relaxed_positions_A": [[2.65, 6.06, 7.2], [0.48, 5.53, 7.77], [1.74, 3.65, 7.76], [3.89, 3.16, 8.42], [1.75, 1.53, 8.59], [2.65, 5.31, 9.34], [3.97, 1.01, 9.09], [0.41, 4.65, 9.85], [2.6, 3.07, 10.21], [0.47, 2.43, 10.81], [1.78, 0.59, 10.78], [3.91, 0.0, 11.45], [1.73, 4.64, 11.7], [2.65, 2.2, 12.34], [3.97, 4.06, 12.33], [0.41, 1.55, 12.91], [2.6, 0.0, 13.29], [0.46, 5.54, 13.88], [1.77, 3.67, 13.89], [3.91, 3.08, 14.53], [1.73, 1.55, 14.77], [2.66, 5.29, 15.41], [3.99, 0.97, 15.44], [0.39, 4.62, 16.0], [2.62, 3.07, 16.44], [0.45, 2.45, 17.04], [1.83, 0.61, 16.9], [3.95, 6.16, 17.6], [1.7, 4.66, 17.78], [2.56, 2.15, 18.55], [3.95, 4.07, 18.63], [1.21, 0.31, 19.16], [1.08, 0.05, 31.27], [3.27, 0.05, 30.13], [1.08, 0.05, 28.84], [3.27, 0.05, 27.6], [1.08, 0.05, 26.36], [3.27, 0.05, 25.12], [1.09, 0.06, 23.89], [3.28, 0.05, 22.61], [1.11, 0.07, 21.45], [3.36, 0.1, 20.08], [2.54, 2.11, 31.27], [0.35, 2.11, 30.13], [2.54, 2.11, 28.84], [0.35, 2.11, 27.6], [2.54, 2.11, 26.36], [0.34, 2.12, 25.1], [2.53, 2.11, 23.83], [0.33, 2.14, 22.57], [2.52, 2.12, 21.26], [0.32, 2.26, 19.96], [3.99, 4.17, 31.27], [1.81, 4.17, 30.13], [4.0, 4.18, 28.84], [1.81, 4.17, 27.6], [3.99, 4.17, 26.36], [1.81, 4.17, 25.11], [4.0, 4.18, 23.86], [1.82, 4.16, 22.62], [4.0, 4.2, 21.34], [1.85, 4.21, 20.13]], "largest_force_eV_per_A": 0.012}, "notes_on_the_results": {"warnings": ["The joined cell has rearranged, moving an atom of Si in CoSi by 1.5 Å, and another search could end elsewhere."]}, "run_times": ["structure search with the learned potential PET-MAD and D3 (62 atoms): 99 s on 16 vCPUs (AMD EPYC).", "r²SCAN+rVV10 relaxation of a slab in our DFT code, 3 runs (30 to 62 atoms): 41 to 182 s each on 16 vCPUs (AMD EPYC).", "r²SCAN+rVV10 single point of a slab in our DFT code, 3 runs (30 to 62 atoms): 28 to 162 s each on 16 vCPUs (AMD EPYC)."]}